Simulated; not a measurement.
{"formula": "CaMg2MnS4", "space_group": "I4/mmm", "property": "magnetic ground state among collinear orders", "method": {"name": "r²SCAN", "program": "dft", "known_error": "On insulators without a U in our tests, it told rightly whether a magnet has a net moment or is an antiferromagnet in 124 of 135, missed measured ordered moments by 0.4 μB on average, and gave an order to 9 of 22 that really have none. Its competing phases and elements may have used any of our builds. Put on one zero, their energies agreed within 0.13 meV per atom in nine of ten, but about one magnetic run in fifty ended in another state."}, "notes": ["The moments are spins alone, and a site's is that within a sphere whose radius is about 0.4 of its atom's shortest bond."], "caution": "Some of these results are doubtful; see the notes after them.", "values": {"magnetic_order": "antiferromagnetic", "kind_of_order_is_decided_in_this_method": true, "net_moment_μB_per_formula_unit": 0.0, "site_moments_μB": {"Mn": [4.31, -4.31]}, "list_of_orders": [{"order": "the ground state's order (spins opposed in all of the Mn–Mn pairs at 5.38 Å and half at 6.51 Å)", "energy_meV_per_magnetic_atom": -61}, {"order": "spins opposed in half of the Mn–Mn pairs at 5.38 Å and half at 6.51 Å", "energy_meV_per_magnetic_atom": -34}, {"order": "spins opposed in none of the Mn–Mn pairs at 5.38 Å and all at 6.51 Å", "energy_meV_per_magnetic_atom": -0.1}, {"order": "parallel spins", "energy_meV_per_magnetic_atom": 0}]}, "structure": {"cell": {"a": 5.374, "c": 10.542}, "sites": [["Ca", "2a", 0, 0, 0], ["Mg", "4d", 0, 0.5, 0.25], ["Mn", "2b", 0, 0, 0.5], ["S", "4c", 0, 0.5, 0], ["S", "4e", 0, 0, 0.2623]], "relaxed_in": "r²SCAN", "starting_structure": "a calculated one from the Alexandria database"}, "ground_state": {"method": "r²SCAN", "program": "dft", "energy_above_hull_meV_per_atom": 61}, "notes_on_the_results": {"notes": ["By their coarse meshes of k-points, the list's energies can be several meV off.", "Spins are opposed in all of the Mn–Mn pairs at 5.37 Å and in half at 6.50 Å. The spins form alternating (110) layers, 3.8 Å apart. The pairs that S bridges at over 140° are Mn–S–Mn at 5.37 Å (180°), all opposed.", "This is the lowest state found from four collinear starts. The list's distances and energies, per Mn, are from rougher runs with fewer k-points, on the structure relaxed from parallel spins. With the two compared states relaxed and with the full k-points, this state lies 62 meV per Mn below parallel spins.", "Without a U, the gap in r²SCAN of a compound with moments on an open d shell can be several times too narrow."]}}